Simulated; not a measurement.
{"formula": "Ru", "space_group": "P6_3/mmc", "property": "relaxed structure and ground state", "method": {"name": "r²SCANh", "program": "dft", "in_general": "The crystal is relaxed with density functional theory in a plane-wave PAW code, using r²SCANh, a hybrid of r²SCAN with a tenth of exact exchange, with spin. DFT starts from a learned potential's guess (PET-MAD or PET-OMat) where that lies near the starting structure, and from the starting structure too where the guess goes far. A few collinear magnetic orders are tried wherever a moment survives, and the relaxation keeps the starting symmetry unless such an order lowers it. All this is at 0 K, for perfectly ordered crystals, without zero-point energy, spin–orbit coupling, a Hubbard U or long-range dispersion forces. Here r²SCAN relaxes each crystal first and searches its magnetic orders. r²SCANh then relaxes it again on a coarser k-mesh, and its energy is corrected to the usual mesh by the change that r²SCAN shows between the two. That leaves an error of about 2 meV per atom in an insulator, and up to 20 in a metal. Where both functionals give a crystal no moments and a gap of over 0.15 eV, and r²SCAN shows that the coarser mesh displaces its structure, that is corrected in the same way."}, "notes": ["r²SCANh began from r²SCAN's result, and ran on a coarser k-mesh. Its energy is corrected to the usual mesh by the change that r²SCAN shows between the two, which in a metal leaves it uncertain by 5 to 20 meV per atom."], "values": {"volume_Å3_per_atom": 13.31, "density_g_per_cm3": 12.61, "formation_energy_eV_per_atom": 0.0, "band_gap_eV": 0.0, "magnetic_order": "none"}, "structure": {"cell": {"a": 2.691, "c": 4.245}, "sites": [["Ru", "2c", "1/3", "2/3", 0.25]], "relaxed_in": "r²SCANh", "starting_structure": "a measured one from the Crystallography Open Database", "before_relaxation": {"space_group": "P6_3/mmc", "cell": {"a": 2.706, "c": 4.282}, "sites": [["Ru", "2c", "1/3", "2/3", 0.25]]}}, "measured": ["Measured at an unlisted temperature: a = 2.706 Å and c = 4.282 Å (Zapiski Vserossijskogo Mineralogicheskogo Obshchestva 127, 41, 1998; COD 9017842). The relaxed volume is 2.0% smaller."], "notes_on_the_results": {"notes": ["Relaxed Ru: space group P6_3/mmc, 2 atoms in the primitive cell, 13.31 Å³ per atom, 12.61 g/cm³", "Neighbours: Ru has 12 Ru (6 at 2.63 and 6 at 2.69 Å) [anticuboctahedron].", "Formation energy: 0.000 eV per atom, from hcp Ru (space group P6_3/mmc).", "Magnetism: no moments. No lower state with moments came from a search in r²SCAN, or from a start with high spins in r²SCANh.", "r²SCAN had relaxed the crystal to 13.49 Å³ per atom.", "Band gap (r²SCANh): none, so it is a metal."]}, "run_times": {"this_calculation": ["r²SCAN single point, 5 runs (2 atoms): from 4 s (486 k-points, spin-polarised) to 8 s (10,000 k-points) on 4 vCPUs (Intel Xeon), summing to 29 s.", "r²SCAN relaxation, 2 runs (2 atoms): 10 s (3,888 k-points, 5 steps) and 12 s (9,216 k-points, 4 steps) on 4 vCPUs (Intel Xeon).", "r²SCANh single point, 3 runs (2 atoms, 2,025 k-points): from 26 s to 69 s (spin-polarised) on 16 vCPUs, summing to 2.6 min.", "r²SCANh relaxation (2 atoms, 2,025 k-points, 5 steps): 2.3 min on 16 vCPUs (Intel Xeon).", "Together these used 82 vCPU-minutes."]}}